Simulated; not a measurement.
{"formula": "CaZnSiO4", "space_group": "Cmcm", "property": "spin–orbit splittings at the band edges", "method": {"name": "r²SCAN with spin–orbit coupling", "program": "dft", "known_error": "In our tests on 11 semiconductors with no atom heavier than tellurium, r²SCAN's split-off energies were typically 5% under the measured ones (in Carrier and Wei, arXiv:cond-mat/0403409), while its gaps are usually too narrow, and its spin splittings have had only one test against measurement (Sakano et al., arXiv:1205.3005)."}, "notes": ["The bands, and so the gap, were made self-consistent with spin–orbit coupling, with no atom moved.", "The crystal has an inversion, which with time reversal keeps every level twofold, so no band's spins are split.", "Coordinates of k are in the reciprocal axes of the conventional cell.", "The remaining notes are on the crystal's structure and ground state.", "The gap in r²SCAN is typically 20 to 30% too narrow, by our tests."], "values": {"r²SCAN_gap_without_the_coupling_eV": 3.69, "r²SCAN_gap_with_the_coupling_eV": 3.69, "valence_top_at": "zone-boundary point k = (0, 1, 0)", "conduction_bottom_at": "Γ", "valence_spin_splitting_meV": 0, "valence_spin_splitting_coefficient_α_eV_Å": 0, "conduction_spin_splitting_meV": 0, "conduction_spin_splitting_coefficient_α_eV_Å": 0}, "structure": {"cell": {"a": 5.976, "b": 9.013, "c": 6.248}, "sites": [["Ca", "4a", 0, 0, 0], ["Zn", "4c", 0, 0.3412, 0.25], ["Si", "4c", 0, 0.6389, 0.25], ["O", "8f", 0, 0.2577, 0.5357], ["O", "8g", 0.2147, 0.5234, 0.25]], "relaxed_in": "r²SCAN", "starting_structure": "a calculated one from the Alexandria database"}, "ground_state": {"method": "r²SCAN", "program": "dft", "energy_above_hull_meV_per_atom": 54, "magnetic_order": "none"}, "notes_on_the_results": {"notes": ["Without the coupling, neither edge is a threefold level that lies clear of the other bands, so no split-off energy is given."]}, "run_times": {"this_property": ["r²SCAN+SOC single point with band energies (14 atoms, 60 k-points, with a search for the band edges over many further k-points): 16 s on 16 vCPUs (AMD EPYC)."]}}